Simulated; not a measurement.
{"formula": "Ni8RhPt2", "space_group": "C2/m", "property": "magnetocrystalline anisotropy and orbital moments", "method": {"name": "r²SCAN with spin–orbit coupling, in the projected form, by second variation, summed by tetrahedra, without the spins' canting", "program": "dft", "known_error": "On 20 ferromagnetic metals in our tests, given their measured structures and orders, it had the measured easy direction for 16 and the anisotropy constant within a factor of two for 10, but another order can reverse its sign. r²SCAN has no unique form for spins that can tilt. On 60 random magnets with small cells, in the DFT code but with smearing, older PAW data and coarser k-meshes, the spin–orbit part in its multicollinear form, which we trust less, differed from the projected form's by a median of 21%, and had the other sign for 6."}, "notes": ["The anisotropy field is 2K/M, the magnetic hardness is √(K/μ₀M²), and the bound on the energy product is for a coercivity as large as that field.", "With so heavy an element, second variation can be a third off a self-consistent result.", "The anisotropy is for 0 K, and includes the dipolar energy. We haven't tested the orbital moments against measurements.", "An element's sites are numbered as they come in the structure.", "The remaining notes are on the crystal's structure and ground state.", "The magnetic orders were compared without spin–orbit coupling, which is strong on Rh, and can change which is lowest.", "r²SCAN can give a metal moments that are too large, or that the real one lacks, and can choose the wrong order."], "structure": {"cell": {"a": 13.017, "b": 3.636, "c": 5.729, "beta": 105.62}, "sites": [["Ni", "4i", 0.0862, 0, 0.4533], ["Ni", "4i", 0.1791, 0, 0.9104], ["Ni", "4i", 0.3656, 0, 0.8243], ["Ni", "4i", 0.4581, 0, 0.2749], ["Rh", "2a", 0, 0, 0], ["Pt", "4i", 0.2767, 0, 0.3554]], "relaxed_in": "r²SCAN", "starting_structure": "a calculated one from the Alexandria database"}, "values": {"anisotropy_constant_MJ_per_m3": 0.8, "anisotropy_energy_meV_per_magnetic_atom": 0.073, "easy_axis": "[0.49 0 1]", "hard_axis": "b", "direction_is_clear_of_the_k_point_error": true, "anisotropy_field_T": 2.8, "magnetic_hardness_parameter": 1.37, "bound_on_the_energy_product_kJ_per_m3": 107, "spin_magnetisation_T": 0.73, "orbital_moments_μB": {"spins along [0.49 0 1]": {"Ni1": 0.049, "Ni2": 0.038, "Ni3": 0.057, "Ni4": 0.047, "Rh": 0.056, "Pt": 0.097}, "spins along [−0.37 0 1]": {"Ni1": 0.045, "Ni2": 0.046, "Ni3": 0.03, "Ni4": 0.058, "Rh": 0.063, "Pt": 0.106}}}, "ground_state": {"method": "r²SCAN", "program": "dft", "energy_above_hull_meV_per_atom": 18, "magnetic_order": "ferromagnetic"}, "notes_on_the_results": {"notes": ["Spin–orbit coupling is added to the collinear state by second variation. In r²SCAN the spin moments within atomic spheres are Ni1 0.89, Ni2 0.90, Ni3 0.88, Ni4 0.94, Rh 0.90, Pt 0.36 μB. The magnetic atoms are taken to be those of Ni1, Ni2, Ni3, Ni4 and Rh.", "The easiest direction is [0.49 0 1]. Spins along [−0.37 0 1] cost 0.073 meV per magnetic atom more, and along b, the hardest, 0.212. The barrier between the first two is K = 0.80 MJ/m³, to within about 0.07 from the k-points and how they are summed.", "In meV per magnetic atom, the energy along [−0.37 0 1] less that along [0.49 0 1] is made of +0.064 from spin–orbit coupling in second variation with smearing, +0.009 from removing the smearing and +0.000 from the dipolar fields between the atoms (without a sample's shape). Half the change in each element's spin–orbit energy is Ni +0.056, Rh −0.038, Pt +0.059. That splits what two elements cause together equally between them, and would add up to the first part if second order were exact.", "Orbital moments are means over a site's atoms, projected on orthogonalised (Löwdin) atomic orbitals, in second variation, and positive where parallel to the atom's spin.", "The dipolar part is summed over the spin density of the run without spin–orbit coupling. It leaves out each atom's field on itself, taking an atom to be all the points that lie nearest to it.", "In its projected form, r²SCAN sees the spin density only along the direction that is being tested, so a tilt of the spins away from that direction has no exchange field. Symmetry lets the spins cant when they lie along some of these directions. The projected form leaves out the energy of that canting, which can exceed the whole anisotropy, and reverse its sign.", "The finest k-mesh has 9,072 points. The directions' energies are summed on it by tetrahedra, which have no smearing but converge more slowly with the k-mesh. The density, the spin and orbital moments and the elements' shares have a Gaussian smearing of 0.1 eV. The PAW data and the cutoff, of 627 eV, are the defaults of the DFT code."]}, "run_times": {"this_property": ["r²SCAN single point (11 atoms, 336 k-points, spin-polarised): 34 s on 8 vCPUs (Intel Xeon).", "NumPy and SciPy, dipolar sum over the spin density: 4 s on 8 vCPUs (Intel Xeon).", "r²SCAN single point with force-theorem magnetic anisotropy, continued from the converged state, 2 runs (11 atoms, 336 k-points, spin-polarised): 6.2 min (2,688-point k-mesh for the non-self-consistent bands) and 24 min (9,072-point k-mesh for the non-self-consistent bands) on 8 vCPUs (Intel Xeon).", "Together these used 4.2 vCPU-hours."]}}